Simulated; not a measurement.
{"formula": "Pt3CuAs8", "space_group": "R-3", "property": "plasma frequency and Fermi velocity", "method": {"name": "r²SCAN", "program": "The DFT code and BoltzTraP2 26.3.1", "known_error": "In our tests on 28 metals, its plasma frequencies missed the measured ones by 13% in the median and were mostly too high, most of all in the magnets Fe and FeSn, at 1.7 and 2.6 times the measured."}, "notes": ["BoltzTraP2 interpolated the bands from 178 irreducible k-points. The sums over the Fermi surface are at 300 K, without spin–orbit coupling. The plasma frequency is Drude's, unscreened. All electrons are taken to have one mean free path λ, which isn't calculated. Correlations that make electrons heavier are left out."], "structure": {"cell": {"a": 8.475, "c": 10.436}, "sites": [["Pt", "9d", 0.5, 0, 0.5], ["Cu", "3b", 0, 0, 0.5], ["As", "6c", 0, 0, 0.1155], ["As", "18f", 0.0111, 0.2542, 0.3733]], "relaxed_in": "r²SCAN", "starting_structure": "a calculated one, made by putting other elements into a structure from the Materials Project or the Crystallography Open Database and relaxing it with the learned potential PET-OMat"}, "values": {"plasma_frequency_eV": 2.93, "rms_fermi_velocity_1e5_m_per_s": 4.3, "resistivity_times_mean_free_path_1e-16_ohm_m2": 26.6, "lowest_plasma_frequency_eV": 2.7, "highest_plasma_frequency_eV": 3.34, "resistivity_times_mean_free_path_along_best_axis_1e-16_ohm_m2": 21.7, "resistivity_times_mean_free_path_along_worst_axis_1e-16_ohm_m2": 29.9}, "ground_state": {"method": "r²SCAN", "program": "dft", "energy_above_hull_meV_per_atom": 53, "magnetic_order": "none"}, "notes_on_the_results": {"notes": ["The plasma frequency is 2.70 eV in the ab plane and 3.34 along c, with a root mean square of 2.93. On their own k-mesh, these sums have 0.32 states per eV and atom at the Fermi level.", "The resistivity times λ is 29.9 × 10⁻¹⁶ Ω m² in the ab plane and 21.7 along c, with a harmonic mean of 26.6."]}, "run_times": {"this_property": ["r²SCAN single point with band energies, 3 runs (12 atoms, 250 k-points): from 9 s (bands at 78 k-points) to 15 s (bands at 320 k-points) on 16 vCPUs (AMD EPYC), summing to 35 s.", "BoltzTraP2, band interpolation and Boltzmann transport, 2 runs (12 atoms, 5 bands): 4 s (78 irreducible k-points) and 4 s (178 irreducible k-points) on 4 vCPUs (AMD EPYC).", "Together these used 9.9 vCPU-minutes."]}}